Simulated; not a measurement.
{"formula": "NpIr3B2", "space_group": "P6/mmm", "property": "plasma frequency and Fermi velocity", "method": {"name": "r²SCAN", "program": "The DFT code and BoltzTraP2 26.3.1", "known_error": "In our tests on 28 metals, its plasma frequencies missed the measured ones by 13% in the median and were mostly too high, most of all in the magnets Fe and FeSn, at 1.7 and 2.6 times the measured."}, "notes": ["BoltzTraP2 interpolated the bands from 710 irreducible k-points. The sums over the Fermi surface are at 300 K, without spin–orbit coupling. The plasma frequency is Drude's, unscreened. All electrons are taken to have one mean free path λ, which isn't calculated. Correlations that make electrons heavier are left out.", "In reality an actinide's 5f bands are much changed by spin–orbit coupling and by correlation, which are left out, so these figures are only a rough guide wherever those bands reach the Fermi level.", "These are the figures of the magnetic order that is given, and can change much with that order.", "The remaining notes are on the crystal's structure and ground state.", "A partly filled 5f shell has several states in r²SCAN, and a calculation can end in one that is up to 0.1 eV per atom above the lowest, with another gap and another ranking of the magnetic orders. In our tests, r²SCAN's volumes for metals with moments on uranium, plutonium or americium ran from 6% too small to 15% too large.", "The ground state's moments on neptunium are the spins alone, without the orbital moments that spin–orbit coupling brings. The real moments on neptunium, and their order, may be quite different, and in many such metals they vanish.", "DFT can miss strong correlation in the 5f bands of neptunium, so the real states at the Fermi level may be quite different.", "r²SCAN can give a metal moments that are too large, or that the real one lacks, and can choose the wrong order."], "caution": "The crystal's structure or ground state is in some doubt; see the notes after the results.", "values": {"plasma_frequency_eV": 3.33, "rms_fermi_velocity_1e5_m_per_s": 4.13, "resistivity_times_mean_free_path_1e-16_ohm_m2": 19.8, "lowest_plasma_frequency_eV": 2.85, "highest_plasma_frequency_eV": 4.13, "resistivity_times_mean_free_path_along_best_axis_1e-16_ohm_m2": 12.9, "resistivity_times_mean_free_path_along_worst_axis_1e-16_ohm_m2": 27.1, "spin_polarisation_of_current_percent": -6}, "structure": {"cell": {"a": 5.549, "c": 3.043}, "sites": [["Np", "1a", 0, 0, 0], ["Ir", "3g", 0.5, 0, 0.5], ["B", "2c", "1/3", "2/3", 0]], "relaxed_in": "r²SCAN", "starting_structure": "a calculated one, made by putting other elements into a structure from the Materials Project or the Crystallography Open Database and relaxing it with the learned potential PET-OMat"}, "ground_state": {"method": "r²SCAN", "program": "dft", "energy_above_hull_meV_per_atom": 0, "magnetic_order": "ferromagnetic", "kind_of_order_is_decided_in_this_method": false}, "notes_on_the_results": {"notes": ["The plasma frequency is 2.85 eV in the ab plane and 4.13 along c, with a root mean square of 3.33.", "The resistivity times λ is 27.1 × 10⁻¹⁶ Ω m² in the ab plane and 12.9 along c, with a harmonic mean of 19.8.", "The mean plasma frequency is 2.29 eV for the majority spin and 2.43 eV for the minority spin, which add in squares. In these sums the two spins have 0.19 and 0.15 states per eV and atom, with root-mean-square velocities of 3.78 and 4.54 × 10⁵ m/s. With one relaxation time, the current's spin polarisation is 6%, in favour of the minority spin.", "The remaining notes are on the crystal's structure and ground state.", "The magnetic order is undecided, since an order that lay near or below parallel spins in rougher runs has no final run on this structure.", "A distortion to a lower symmetry shifts atoms by up to 0.02 Å, which is averaged out in the structure that is given."]}, "run_times": {"this_property": ["r²SCAN single point with band energies, 3 runs (6 atoms, 1,134 k-points, spin-polarised): from 34 s (bands at 276 k-points) to 39 s (bands at 710 k-points) on 16 vCPUs (AMD EPYC), summing to 1.8 min.", "BoltzTraP2, band interpolation and Boltzmann transport, 2 runs (6 atoms, 10 bands): 6 s (276 irreducible k-points) and 7 s (710 irreducible k-points) on 4 vCPUs (AMD EPYC).", "Together these used 29 vCPU-minutes."]}}